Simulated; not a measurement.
{"formula": "C15H10BrFO2S", "space_group": "P-1", "property": "relaxed structure and formation energy", "method": {"name": "r²SCAN+rVV10", "program": "dft", "known_error": "On molecular and organic crystals with hydrogen in our tests, none with a Hubbard U, it put 14 formation energies 0.1 eV per atom below their measured enthalpies, and made volumes 5% too small, on average. Its competing phases and elements may have used any of our builds. Put on one zero, their energies agreed within 0.13 meV per atom in nine of ten, but about one magnetic run in fifty ended in another state."}, "notes": ["The hull is built from a list of measured and predicted phases of these elements, in the same method. Most of those were relaxed by a learned potential and then loosely by DFT, which in a few left the potential's cell as it was.", "The formation energy leaves out zero-point energy, which matters with so much hydrogen.", "The cohesive energy is relative to free atoms, and not to free molecules.", "An organic compound can lie far above the hull and still keep, since its bonds change only over high barriers.", "The groups are judged by their atoms' distances, and leave out bonds to metals.", "A label such as C1 counts that element's sites, in the structure's order.", "The formation energy is relative to graphite, H₂ molecules, O₂ molecules, orthorhombic S₈, solid Br₂ and F₂ molecules.", "Our list of phases has no other structure of this formula, so none was compared.", "In a crystal of molecules, the gap in r²SCAN+rVV10 was typically 35 to 45% narrower than by G₀W₀ in our tests."], "structure": {"cell": {"a": 7.866, "b": 8.063, "c": 10.806, "alpha": 92.9, "beta": 94.97, "gamma": 110.47}, "sites": [["C", "2i", 0.0114, 0.264, 0.4704], ["C", "2i", 0.025, 0.2488, 0.2419], ["C", "2i", 0.0387, 0.8376, 0.8763], ["C", "2i", 0.0578, 0.8239, 0.6534], ["C", "2i", 0.0617, 0.7321, 0.4189], ["C", "2i", 0.0853, 0.3768, 0.6714], ["C", "2i", 0.1036, 0.4293, 0.7985], ["C", "2i", 0.1857, 0.9983, 0.8931], ["C", "2i", 0.2011, 0.9874, 0.6743], ["C", "2i", 0.2387, 0.4335, 0.606], ["C", "2i", 0.267, 0.0757, 0.7909], ["C", "2i", 0.2761, 0.5358, 0.8523], ["C", "2i", 0.2999, 0.9861, 0.3012], ["C", "2i", 0.4106, 0.5413, 0.6591], ["C", "2i", 0.4278, 0.5927, 0.7855], ["H", "2i", -0.0117, 0.391, 0.8523], ["H", "2i", 0.0247, 0.2231, 0.0441], ["H", "2i", 0.1371, 0.3757, 0.2552], ["H", "2i", 0.1954, 0.9339, 0.2217], ["H", "2i", 0.2376, 0.0644, 0.9857], ["H", "2i", 0.2758, 0.0899, 0.3572], ["H", "2i", 0.3786, 0.2025, 0.7991], ["H", "2i", 0.4357, 0.0356, 0.2703], ["H", "2i", 0.4402, 0.326, 0.1668], ["H", "2i", 0.4727, 0.4201, 0.3934], ["O", "2i", 0.1941, 0.3648, 0.4847], ["O", "2i", 0.3173, 0.6675, 0.3068], ["S", "2i", 0.2963, 0.8064, 0.3954], ["Br", "2i", 0.3087, 0.6063, 0.026], ["F", "2i", 0.2761, 0.068, 0.5754]], "relaxed_in": "r²SCAN+rVV10", "before_relaxation": {"source": "a measured one from the Crystallography Open Database", "space_group": "P-1", "cell": {"a": 7.988, "b": 8.352, "c": 10.891, "alpha": 93.15, "beta": 94.61, "gamma": 112.15}, "sites": [["C", "2i", 0.0156, 0.2666, 0.4752], ["C", "2i", 0.0278, 0.2543, 0.2476], ["C", "2i", 0.035, 0.8319, 0.8694], ["C", "2i", 0.0539, 0.8209, 0.6485], ["C", "2i", 0.0573, 0.7274, 0.416], ["C", "2i", 0.0898, 0.3804, 0.6741], ["C", "2i", 0.1077, 0.4344, 0.7998], ["C", "2i", 0.1776, 0.9923, 0.8856], ["C", "2i", 0.1932, 0.9831, 0.6698], ["C", "2i", 0.2435, 0.4337, 0.6106], ["C", "2i", 0.2582, 0.0711, 0.7852], ["C", "2i", 0.2798, 0.5377, 0.8538], ["C", "2i", 0.2942, 0.977, 0.2988], ["C", "2i", 0.416, 0.5383, 0.6641], ["C", "2i", 0.433, 0.5913, 0.7881], ["H", "2i", 0.006, 0.4015, 0.846], ["H", "2i", 0.0202, 0.2196, 0.0609], ["H", "2i", 0.126, 0.3642, 0.2579], ["H", "2i", 0.207, 0.9275, 0.2249], ["H", "2i", 0.2205, 0.0491, 0.9666], ["H", "2i", 0.2607, 0.0617, 0.3459], ["H", "2i", 0.3551, 0.1819, 0.7955], ["H", "2i", 0.4165, 0.0346, 0.274], ["H", "2i", 0.4516, 0.3358, 0.1707], ["H", "2i", 0.4823, 0.428, 0.3823], ["O", "2i", 0.1994, 0.3646, 0.4897], ["O", "2i", 0.3136, 0.6722, 0.308], ["S", "2i", 0.2914, 0.8068, 0.3934], ["Br", "2i", 0.312, 0.6115, 0.0252], ["F", "2i", 0.2684, 0.0641, 0.5714]]}}, "values": {"formation_energy_eV_per_atom": -0.135, "energy_above_hull_meV_per_atom": 273, "cohesive_energy_eV_per_atom": 5.14, "band_gap_eV": 2.76, "gap_is_direct": false, "least_direct_gap_eV": 2.82, "density_g_per_cm3": 1.84, "volume_Å3_per_atom": 10.62, "magnetic_order": "none", "covalent_groups_of_non_metals_per_formula_unit": {"C15H10BrFO2S": 1}, "dimensions_of_bonding": 0, "is_polar": false, "nearest_neighbours_Å": {"C–H": 1.08, "C–F": 1.35, "C–O": 1.36, "C–C": 1.37, "O–S": 1.5, "C–Br": 1.9}, "neighbours": {"C1 and C10": "1 O at 1.36 to 1.37 Å and 2 C at 1.37 to 1.45 Å", "C2, C3, C7, C8, C11, C14 and C15": "1 H at 1.08 to 1.09 Å and 2 C at 1.38 to 1.41 Å (C–C–C 116 to 121°)", "C4 and C6": "3 C at 1.39 to 1.45 Å", "C5": "2 C at 1.37 and 1.44 Å (107° apart) and 1 S at 1.78 Å", "C9": "1 F at 1.35 Å and 2 C at 1.38 and 1.39 Å", "C12": "2 C at 1.38 and 1.40 Å (123° apart) and 1 Br at 1.90 Å", "C13": "3 H at 1.09 Å and 1 S at 1.81 Å", "H1, H2, H3, H4, H5, H6, H7, H8, H9 and H10": "1 C at 1.08 to 1.09 Å", "O1": "2 C at 1.36 and 1.37 Å (107° apart)", "O2": "1 S at 1.50 Å", "S": "1 O at 1.50 Å and 2 C at 1.78 and 1.81 Å", "Br": "1 C at 1.90 Å", "F": "1 C at 1.35 Å"}, "lowest_mixture_of_other_formulas": [{"formula": "C", "share_of_atoms": 0.467}, {"formula": "CH4", "space_group": "I-43m", "share_of_atoms": 0.167, "formation_energy_eV_per_atom": -0.258, "structure_is_from": "the Materials Project"}, {"formula": "(H3O)Br", "space_group": "R3m", "share_of_atoms": 0.167, "formation_energy_eV_per_atom": -0.827, "structure_is_from": "the Materials Project"}, {"formula": "(H3O)F", "space_group": "Pnma", "share_of_atoms": 0.167, "formation_energy_eV_per_atom": -1.363, "structure_is_from": "the Materials Project"}, {"formula": "S", "share_of_atoms": 0.033}], "energy_above_that_mixture_meV_per_atom": 273}, "measured": ["Measured at 173 K: a = 7.988 Å, b = 8.352 Å, c = 10.891 Å, α = 93.15°, β = 94.61° and γ = 112.15° (Choi et al., Acta Crystallographica E, 2013; COD 2237991). The relaxed volume is 4.6% smaller. In the measured cell, the relaxed fractional coordinates put every atom but H within 0.10 Å of its measured place, and every H within 0.25 Å. A measured place of H is often rough, above all where it was found with X-rays, which hardly see H and put it too near the atom that it is bonded to."], "notes_on_the_results": {"notes": ["DFT reaches this structure both by itself and after a learned potential has taken the relaxation's first steps. No distortion of lower symmetry was looked for, except any that an order of spins or orbitals brings, so the crystal may be unstable against one.", "The strongest bonds, judged by their lengths, form separate C₁₅H₁₀O₂SBrF groups, and the shortest contact between those is H–O at 2.29 Å. Between atoms other than H it is O–F at 2.88 Å.", "No moments survive from a start with parallel spins.", "The band gap is indirect, from a point near k = (−0.26, 0.26, 0.26) to the zone-boundary point k = (0, 0.5, 0). The least direct gap lies at a point near k = (−0.15, 0.41, 0.14). Here k is in the reciprocal axes of the conventional cell."]}, "run_times": {"relaxation_and_ground_state": ["The learned potential PET-MAD, first guess at the structure, which DFT may not use (60 atoms): 27 s on 4 vCPUs (Intel Xeon).", "r²SCAN+rVV10 single point, 2 runs (60 atoms, 18 k-points, spin-polarised): 10 to 25 s each on 16 vCPUs.", "r²SCAN+rVV10 relaxation, 5 runs (60 atoms): from 9 s (18 k-points, 2 steps) to 1.7 min (18 k-points, 16 steps) on 16 vCPUs, summing to 3.2 min.", "r²SCAN+rVV10 single point with band energies, 4 runs (60 atoms, 18 k-points): from 18 s (bands at 15 k-points) to 33 s (bands at 54 k-points) on 16 vCPUs, summing to 96 s.", "Together these used 88 vCPU-minutes."]}}